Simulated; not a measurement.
{"formula": "Ba2InF8", "space_group": "P-1", "property": "Bader charges", "method": {"name": "r²SCAN, with Bader's analysis of the density", "program": "our DFT code", "known_error": "In our tests on over 100 crystals, our DFT code's and VASP's mean charges of an element differed by 0.01 e in the median, and by about 0.3 e at most, in perchlorates, where our DFT code's match a calculation with all the electrons."}, "notes": ["Sites are numbered by element in the order of the structure's list, and are given only where an element's atoms differ by 0.05 e or more.", "A Bader charge is not an oxidation state: in a salt it's usually smaller, and in an alloy it also counts how the atoms share the space.", "Our own script averages the atoms' charges, and gives any maximum of the density on a bond between two like atoms of a non-metal or metalloid to those atoms.", "The remaining notes are on the crystal's structure and ground state.", "Where the moments lie on non-metals, the gap in r²SCAN can be far narrower than a hybrid functional's.", "r²SCAN can choose the wrong magnetic order, or give one to a crystal that really has none."], "caution": "The crystal's structure or ground state is in some doubt; see the notes after the results.", "structure": {"cell": {"a": 4.763, "b": 5.683, "c": 7.408, "alpha": 113.99, "beta": 106, "gamma": 89.5}, "sites": [["Ba", "2i", 0.2358, 0.3428, 0.7204], ["In", "1a", 0, 0, 0], ["F", "2i", -0.0079, 0.2271, 0.3061], ["F", "2i", 0.1988, 0.727, 0.0965], ["F", "2i", 0.3834, 0.8698, 0.5161], ["F", "2i", 0.3711, 0.241, 0.0633]], "relaxed_in": "r²SCAN", "starting_structure": "a calculated one from the Alexandria database"}, "values": {"mean_charges_e": {"Ba": 1.75, "In": 2.18, "F": -0.71}, "charges_of_unlike_sites_e": {"F1": -0.8, "F2": -0.8, "F3": -0.46, "F4": -0.79}, "mean_basin_volumes_Å3": {"Ba": 23.5, "In": 11.1, "F": 14.5}}, "ground_state": {"method": "r²SCAN", "program": "our DFT code", "energy_above_hull_meV_per_atom": 70, "magnetic_order": "ferromagnetic", "kind_of_order_is_decided_in_this_method": false}, "notes_on_the_results": {"notes": ["The remaining notes are on the crystal's structure and ground state.", "The crystal's relaxation moved far from the starting structure.", "The magnetic order is undecided, since the lowest states are too close to rank with confidence."]}, "run_times": {"this_property": ["Our DFT code, r²SCAN single point with Bader charges (11 atoms, 240 k-points, spin-polarised): 34 s on 16 vCPUs (AMD EPYC)."]}}